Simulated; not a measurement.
{"formula": "Mg2ZnP2", "space_group": "P3m1", "property": "point defect", "of": {"defect": "Al on Mg's site", "site": ["Mg", "1a", 0, 0, 0]}, "method": {"name": "HSE06 supercell at one k-point, with the atoms held where r²SCAN left them after a search in PBEsol, and corrected for its size", "program": "VASP 6.6.1, with our DFT code for the band gap and the permittivities, and pydefect 0.10.1 for the correction"}, "notes": ["Charges from +1 to −1 were calculated, in a supercell of 50 atoms whose images lie 9.6 Å apart. There, at one mean-value k-point, away from Γ, VASP relaxed twelve defect structures with PBEsol, and then, with r²SCAN, the best at each charge that the defect held. A relaxation stops, often at its first step in the second functional, once it is predicted to gain under 4 meV more in the first or 8 meV in the second, and that gain is counted. One that runs out of steps may have up to 50 meV left. The size correction (after Kumagai and Oba) uses a static permittivity of 22 to 26 by axis. Of two sites it is on the one that is lowest at a charge of +1, by 1.11 eV in PBEsol. Its other charges were started only there, and on another site its levels may differ.", "Only the nearest neighbours are listed, so longer bonds may be left out.", "A shallow level's depth isn't the hybrid's own, since the model takes its mass and permittivity from the study in r²SCAN.", "The remaining notes are on the crystal's structure and ground state.", "The gap in r²SCAN is typically 20 to 30% too narrow, by our tests."], "caution": "Some of these results are doubtful; see the notes after them.", "values": {"host_band_gap_eV": 1.65, "stable_charges": [1, 0], "transition_levels": [{"charges": "+1/0", "above_valence_band_eV": 1.65, "below_conduction_band_eV": 0.0, "kind": "shallow donor"}]}, "structure": {"cell": {"a": 4.015, "c": 6.551}, "sites": [["Mg", "1a", 0, 0, 0], ["Mg", "1b", "1/3", "2/3", 0.3596], ["Zn", "1c", "2/3", "1/3", 0.7272], ["P", "1a", 0, 0, 0.6099], ["P", "1c", "2/3", "1/3", 0.1335]], "relaxed_in": "r²SCAN", "starting_structure": "a calculated one from the Materials Project"}, "ground_state": {"method": "r²SCAN", "program": "our DFT code", "energy_above_hull_meV_per_atom": 15, "magnetic_order": "none"}, "notes_on_the_results": {"notes": ["VASP then ran HSE06 on three of the defect's structures and on the perfect cell, with the atoms held. Those are the states that were stable in r²SCAN or might become so, and the hybrid hasn't tested any other charge. The valence-band top is the perfect cell's highest level, moved by r²SCAN's step from its k-point to the true top, and the gap of 1.7 eV is HSE06's by our DFT code.", "As the Fermi level rises through the gap, the defect's charge goes from +1 to 0. (+1/0) is shallow: no deeper state of its electron was found, and a hydrogen-like model with a calculated band mass of 0.27 free-electron masses binds it by under 0.01 eV. No negative state was found to be stable in the gap (though the crossing (+1/−1) lies only 0.17 eV inside the conduction band).", "Counting from the valence-band top, the study from r²SCAN's energies, in the same gap, has (+1/0) shallow, under 0.01 eV from the conduction-band bottom by a hydrogen-like model.", "At a charge of +1, it has 4 P at 2.36 to 2.42 Å and 3 Zn at 2.95 Å, where Mg had 4 P at 2.48 to 2.56 Å and 3 Zn at 2.93 Å.", "In HSE06 some of the charge is in a band at a charge of 0, so that state is left out.", "At a charge of −1 the extra electrons spread widely from each of the search's usual starting structures that settled in PBEsol, whose conduction band lies too low. So four distorted starting structures were relaxed again at a k-point where that band lies 0.62 eV higher. The lowest structure that kept those electrons localised was relaxed in r²SCAN at the usual k-point, and kept them there too.", "These further numbers aren't settled. A state at a charge of 0 isn't counted, since some of the charge is in a band. If it is counted, then by HSE06's own states, at +1, 0 and −1, (+1/0) lies 0.06 eV below the conduction-band bottom. The energy of so spread an electron depends on the cell. At its one k-point, the perfect crystal's lowest empty level lies 0.25 eV above the conduction-band bottom, and the electron gains up to 0.14 eV by exchange with itself."], "on_the_method": {"known_error": "Twenty donors' levels were 0.13 eV from measured ones on average, but the eight deeper than 0.1 eV were 0.3 off and the worst 1.2."}}, "run_times": {"this_property": ["Our DFT code, r²SCAN single point (5 atoms, 144 k-points): 5 s on 4 vCPUs (AMD EPYC).", "Our DFT code, HSE06 single point with band energies (5 atoms, 196 k-points, bands at 3 k-points): 33 s on 16 vCPUs (AMD EPYC).", "Our DFT code, r²SCAN single point with band energies (5 atoms, 243 k-points, bands at 4 k-points): 6 s on 4 vCPUs (AMD EPYC).", "Our DFT code, r²SCAN DFPT Γ-point phonons, permittivity and Born charges with their ground state (5 atoms, 196 k-points, 600-point k-mesh for the density and further k-points of its own for the field's response): 52 s on 4 vCPUs (AMD EPYC 9R45).", "pydefect, finite-size charge corrections, 14 runs: 2 to 3 s each on 4 vCPUs (AMD EPYC), summing to 38 s.", "Its runs, timed or not, include those on the perfect crystal, and the semilocal search for the defect's structures."]}}